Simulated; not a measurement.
{"formula": "Rb3Re2NCl10", "space_group": "I4/mmm", "property": "a calculation that gave no result", "of": {"calculation": "magnetocrystalline anisotropy", "settings": {"functional": "r2SCAN", "self-consistent": false}}, "method": {"name": "magnetocrystalline anisotropy, for the crystal as relaxed in r²SCAN+rVV10", "program": "dft"}, "notes": ["The remaining notes are on the crystal's structure and ground state.", "Without a U, the gap in r²SCAN+rVV10 of a compound with moments on an open d shell can be several times too narrow.", "With spin–orbit coupling a gap in r²SCAN+rVV10 is usually too narrow, so it needn't be nearer the real one than the gap without.", "The magnetic orders were compared without spin–orbit coupling, which is strong on Re, and can change which is lowest.", "r²SCAN+rVV10 can choose the wrong magnetic order, or give one to a crystal that really has none."], "caution": "The crystal's structure or ground state is in some doubt; see the notes after the results.", "structure": {"cell": {"a": 7.084, "c": 17.338}, "sites": [["Rb", "2a", 0, 0, 0], ["Rb", "4d", 0, 0.5, 0.25], ["Re", "4e", 0, 0, 0.3964], ["N", "2b", 0, 0, 0.5], ["Cl", "4e", 0, 0, 0.2545], ["Cl", "16m", 0.2345, 0.2345, 0.3877]], "relaxed_in": "r²SCAN+rVV10", "starting_structure": "a calculated one, made by putting other elements into a structure from the Materials Project or the Crystallography Open Database and relaxing it with the learned potential PET-OMat"}, "ground_state": {"method": "r²SCAN+rVV10", "program": "dft", "energy_above_hull_meV_per_atom": 10, "magnetic_order": "antiferromagnetic"}, "notes_on_the_results": {"notes": ["The anisotropy is not settled, since the spins' response to spin–orbit coupling could not be solved in second variation. Self-consistent runs, which don't need that response, weren't made.", "The remaining notes are on the crystal's structure and ground state.", "The ground state's band edges weren't searched for again with spin–orbit coupling, so its gap with that may be too wide."]}, "run_times": {"this_calculation": ["r²SCAN single point with force-theorem magnetic anisotropy, stopped by an error (32 atoms, 3×3×3 k-mesh, spin-polarised): 3.5 min on 16 vCPUs (Intel Xeon).", "r²SCAN single point (32 atoms, 3×3×3 k-mesh, spin-polarised): 65 s on 16 vCPUs (Intel Xeon).", "pymatgen, Ewald sums of magnetic dipoles: 1 s on 4 vCPUs (AMD EPYC).", "Together these used 73 vCPU-minutes."]}}